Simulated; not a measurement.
{"formula": "Sc3MgAu4", "space_group": "R-3m", "property": "relaxed structure and formation energy", "method": {"name": "r²SCAN", "program": "our DFT code", "known_error": "On alloys and other crystals with few anions or none in our tests, it missed measured formation enthalpies by 0.05 eV per atom and volumes by 1.5% on average. Its competing phases and elements may have used any of our builds. Put on one zero, their energies agreed within 0.13 meV per atom in nine of ten, but about one magnetic run in fifty ended in another state."}, "notes": ["A learned potential took the relaxation's first steps, and DFT finished it. No distortion of lower symmetry was looked for, except any that an order of spins or orbitals brings, so the crystal may be unstable against one.", "The values with spin–orbit coupling rest on a further run, with no atom moved. All the others leave it out. In our tests on six compounds, our DFT code and VASP differed by 0.01 eV per atom on average in the coupling's effect on the formation energy.", "The hull is built from a list of measured and predicted phases of these elements, in the same method. Most of those were relaxed by a learned potential and then loosely by DFT, which in a few left the potential's cell as it was.", "In our tests the cohesive energies of 22 transition metals missed by 0.4 eV per atom on average, and a compound carries its elements' errors in proportion.", "The states at the Fermi level are averaged over about 0.1 eV.", "A label such as Sc1 counts that element's sites, in the structure's order.", "The formation energy is relative to hcp Sc (ferromagnetic in r²SCAN, unlike the real metal; the moments lower that metal by about 40 meV per Sc atom), hcp Mg and fcc Au.", "Our list of phases has no other structure of this formula, so none was compared."], "structure": {"cell": {"a": 4.746, "c": 23.336}, "sites": [["Sc", "3a", 0, 0, 0], ["Sc", "6c", 0, 0, 0.2464], ["Mg", "3b", 0, 0, 0.5], ["Au", "6c", 0, 0, 0.1223], ["Au", "6c", 0, 0, 0.3704]], "relaxed_in": "r²SCAN", "before_relaxation": {"source": "a calculated one from the Alexandria database", "space_group": "R-3m", "cell": {"a": 4.779, "c": 23.461}, "sites": [["Sc", "3a", 0, 0, 0], ["Sc", "6c", 0, 0, 0.2468], ["Mg", "3b", 0, 0, 0.5], ["Au", "6c", 0, 0, 0.1227], ["Au", "6c", 0, 0, 0.3708]]}}, "values": {"formation_energy_eV_per_atom": -0.823, "energy_above_hull_meV_per_atom": 0, "cohesive_energy_eV_per_atom": 4.26, "band_gap_eV": 0.0, "states_at_fermi_level_per_eV_per_atom": 0.48, "unenhanced_sommerfeld_coefficient_mJ_per_K2_per_mol_of_atoms": 1.12, "density_g_per_cm3": 10.37, "volume_Å3_per_atom": 18.96, "magnetic_order": "none", "formation_energy_with_spin_orbit_eV_per_atom": -0.849, "band_gap_with_spin_orbit_eV": 0.0, "states_at_fermi_level_with_spin_orbit_per_eV_per_atom": 0.51, "dimensions_of_bonding": 3, "is_polar": false, "nearest_neighbours_Å": {"Sc–Au": 2.85, "Mg–Au": 2.93}, "neighbours": {"Sc1": "8 Au (2 at 2.85 and 6 at 2.87 Å) and 6 Sc at 3.41 Å", "Sc2": "8 Au at 2.86 to 2.98 Å, 3 Mg at 3.31 Å and 3 Sc at 3.41 Å", "Mg": "8 Au (6 at 2.93 and 2 at 3.03 Å) and 6 Sc at 3.31 Å", "Au1": "5 Sc (1 at 2.85, 3 at 2.86 and 1 at 2.90 Å), 3 Mg at 2.93 Å and 6 Au (3 at 3.39 and 3 at 3.43 Å)", "Au2": "7 Sc (3 at 2.87, 1 at 2.89 and 3 at 2.98 Å), 1 Mg at 3.03 Å and 6 Au (3 at 3.24 and 3 at 3.39 Å)"}, "lowest_mixture_of_other_formulas": [{"formula": "ScMgAu2", "space_group": "Fm-3m", "share_of_atoms": 0.5, "formation_energy_eV_per_atom": -0.781, "structure_is_from": "the Materials Project"}, {"formula": "ScAu", "space_group": "Cmcm", "share_of_atoms": 0.5, "formation_energy_eV_per_atom": -0.86, "structure_is_by_analogy": true}], "energy_above_that_mixture_meV_per_atom": -3}, "notes_on_the_results": {"notes": ["The ScAu in the mixture lies 5 meV per atom below a measured form, which is in space group Pm-3m (COD 1510291).", "The relaxed crystal is itself among the listed phases, one from Alexandria.", "No lower state came from starting with parallel or opposed spins."]}, "run_times": {"relaxation_and_ground_state": ["The learned potential PET-MAD, first guess at the structure, which DFT may not use (8 atoms): 15 s on 4 vCPUs (AMD EPYC).", "Our DFT code, r²SCAN single point, 7 runs (8 atoms): from 8 s (256 k-points, light settings) to 17 s (784 k-points) on 4 vCPUs (AMD EPYC), summing to 86 s.", "Our DFT code, r²SCAN single point, 4 runs (16 atoms, 128 k-points, spin-polarised, light settings): 9 to 19 s each on 16 vCPUs (AMD EPYC), summing to 57 s.", "Our DFT code, r²SCAN relaxation (8 atoms, 256 k-points, 5 steps): 14 s on 4 vCPUs (AMD EPYC).", "Our DFT code, r²SCAN single point with band energies (8 atoms, 338 k-points, bands at 154 k-points): 12 s on 16 vCPUs (AMD EPYC).", "Our DFT code, r²SCAN single point with density of states (8 atoms, 108 k-points, 864-point k-mesh for the density of states): 12 s on 4 vCPUs (AMD EPYC).", "Our DFT code, r²SCAN+SOC single point with density of states (8 atoms, 108 k-points, 864-point k-mesh for the density of states): 15 s on 16 vCPUs (AMD EPYC).", "Together these used 31 vCPU-minutes."]}}